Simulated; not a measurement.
{"formula": "Pt7Sn", "space_group": "Fm-3m", "property": "relaxed structure and formation energy", "method": {"name": "r²SCAN", "program": "our DFT code", "known_error": "On alloys and other crystals with few anions or none in our tests, it missed measured formation enthalpies by 0.05 eV per atom and volumes by 1.5% on average. Its competing phases and elements may have used one too. Put on one zero, their energies agreed within 0.13 meV per atom in nine of ten, but about one magnetic run in fifty ended in another state."}, "notes": ["A learned potential took the relaxation's first steps, and DFT finished it. No distortion of lower symmetry was looked for, except any that an order of spins or orbitals brings, so the crystal may be unstable against one.", "The values with spin–orbit coupling rest on a further run, with no atom moved. All the others leave it out. In our tests on six compounds, our DFT code and VASP differed by 0.01 eV per atom on average in the coupling's effect on the formation energy.", "The hull is built from a list of measured and predicted phases of these elements, in the same method. Most of those were relaxed by a learned potential and then loosely by DFT, which in a few left the potential's cell as it was.", "In our tests the cohesive energies of 22 transition metals missed by 0.4 eV per atom on average, and a compound carries its elements' errors in proportion.", "The states at the Fermi level are averaged over about 0.1 eV.", "A label such as Pt1 counts that element's sites, in the structure's order.", "The formation energy is relative to fcc Pt and grey Sn.", "Our list of phases has no other structure of this formula, so none was compared.", "r²SCAN puts grey tin, the reference for Sn, about 0.1 eV per atom too far below white tin, the metal (against the real difference in Mehl et al., arXiv:2010.07168). So a metal's formation energy can be about 0.1 eV too high for each Sn atom, as our fit to measured intermetallics also finds, with a wide scatter. That changes its energy above the hull only where elemental Sn is a competing phase."], "structure": {"cell": {"a": 7.967}, "sites": [["Pt", "4a", 0, 0, 0], ["Pt", "24d", 0, 0.25, 0.25], ["Sn", "4b", 0.5, 0.5, 0.5]], "relaxed_in": "r²SCAN", "before_relaxation": {"source": "a calculated one, made by putting other elements into a structure from the Materials Project or the Crystallography Open Database and relaxing it with the learned potential PET-OMat", "space_group": "Fm-3m", "cell": {"a": 8.019}, "sites": [["Pt", "4a", 0, 0, 0], ["Pt", "24d", 0, 0.25, 0.25], ["Sn", "4b", 0.5, 0.5, 0.5]]}}, "values": {"formation_energy_eV_per_atom": -0.187, "energy_above_hull_meV_per_atom": 10, "cohesive_energy_eV_per_atom": 5.56, "band_gap_eV": 0.0, "states_at_fermi_level_per_eV_per_atom": 1.17, "unenhanced_sommerfeld_coefficient_mJ_per_K2_per_mol_of_atoms": 2.76, "density_g_per_cm3": 19.5, "volume_Å3_per_atom": 15.8, "magnetic_order": "none", "formation_energy_with_spin_orbit_eV_per_atom": -0.161, "band_gap_with_spin_orbit_eV": 0.0, "states_at_fermi_level_with_spin_orbit_per_eV_per_atom": 1.08, "dimensions_of_bonding": 3, "is_polar": false, "nearest_neighbours_Å": {"Pt–Pt": 2.82, "Pt–Sn": 2.82}, "neighbours": {"Pt1": "12 Pt at 2.82 Å [cuboctahedron]", "Pt2": "10 Pt at 2.82 Å and 2 Sn at 2.82 Å [cuboctahedron]", "Sn": "12 Pt at 2.82 Å [cuboctahedron]"}, "lowest_mixture_of_other_formulas": [{"formula": "Pt3Sn", "space_group": "Pm-3m", "share_of_atoms": 0.5, "formation_energy_eV_per_atom": -0.393, "structure_is_from": "the Materials Project"}, {"formula": "Pt", "share_of_atoms": 0.5}], "energy_above_that_mixture_meV_per_atom": 10}, "notes_on_the_results": {"notes": ["The relaxed crystal is itself among the listed phases, one from Alexandria.", "No lower state came from starting with parallel or opposed spins."]}, "run_times": {"relaxation_and_ground_state": ["The learned potential PET-MAD, first guess at the structure, which DFT may not use (8 atoms): 12 s on 4 vCPUs (AMD EPYC).", "Our DFT code, r²SCAN single point, 12 runs (8 atoms): from 6 s (7×7×7 k-mesh, light settings) to 16 s (7×7×7 k-mesh, spin-polarised, light settings) on 4 vCPUs (AMD EPYC), summing to 1.9 min.", "Our DFT code, r²SCAN single point, 3 runs (16 atoms, spin-polarised, light settings): from 10 s (216 k-points) to 15 s (256 k-points) on 16 vCPUs (AMD EPYC), summing to 40 s.", "Our DFT code, r²SCAN relaxation (8 atoms, 7×7×7 k-mesh, 5 steps): 10 s on 4 vCPUs (AMD EPYC).", "Our DFT code, r²SCAN single point with band energies (8 atoms, 7×7×7 k-mesh, bands at 72 k-points): 12 s on 4 vCPUs (AMD EPYC).", "Our DFT code, r²SCAN single point with density of states (8 atoms, 5×5×5 k-mesh, 10×10×10 k-mesh for the density of states): 8 s on 4 vCPUs (AMD EPYC).", "Our DFT code, r²SCAN+SOC single point with density of states (8 atoms, 5×5×5 k-mesh, 10×10×10 k-mesh for the density of states): 9 s on 16 vCPUs (AMD EPYC).", "Together these used 24 vCPU-minutes."]}}